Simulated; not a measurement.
{"formula": "Co6Ni5Ir", "space_group": "Cmmm", "property": "electric field gradients and quadrupole couplings", "method": {"name": "r²SCAN", "program": "our DFT code", "known_error": "These runs use our DFT code's usual PAW data, as the ground state did."}, "notes": ["The gradients are for atoms at rest. Vzz is the tensor's principal value of largest size. A coupling is the size of eQVzz/h, for the isotope's tabulated quadrupole moment Q (Stone, IAEA, INDC(NDS)-0833, 2021). A site's number counts its element's sites in the structure's order.", "Spin–orbit coupling is left out, which can move the gradients at and beside Ir. In our tests it moved some heavy elements' by next to nothing, and Bi's in Bi₂Se₃ by over half.", "The gradients are those of the magnetic state, whose order, uneven filling of the orbitals or slight distortion can give a site a gradient or an asymmetry that the structure's symmetry forbids. Where it makes a site's atoms differ, the largest is given. An NQR line leaves out the hyperfine field of that order, which would split it.", "The remaining notes are on the crystal's structure and ground state.", "r²SCAN puts the magnetic metals Cr, Fe and Co too low in energy beside many of their compounds, so one that has been made can seem unstable, most of all where that element is among its competing phases.", "The magnetic orders were compared without spin–orbit coupling, which is strong on Ir, and can change which is lowest.", "r²SCAN can give a metal moments that are too large, or that the real one lacks, and can choose the wrong order."], "caution": "Some of these results are doubtful; see the notes after them.", "structure": {"cell": {"a": 3.564, "b": 10.273, "c": 7.235}, "sites": [["Co", "4k", 0, 0, 0.2445], ["Co", "8n", 0, 0.3312, 0.2461], ["Ni", "2b", 0.5, 0, 0], ["Ni", "4i", 0, 0.1667, 0], ["Ni", "4j", 0, 0.1715, 0.5], ["Ir", "2c", 0.5, 0, 0.5]], "relaxed_in": "r²SCAN", "starting_structure": "a calculated one from the Alexandria database"}, "values": {"sites": {"Co1": {"Vzz_1e21_V_per_m2": -3.33, "asymmetry": 0.28, "isotope": "59Co", "quadrupole_coupling_size_MHz": 33.8, "highest_NQR_line_MHz": 7.19}, "Co2": {"Vzz_1e21_V_per_m2": 3.19, "asymmetry": 0.37, "isotope": "59Co", "quadrupole_coupling_size_MHz": 32.3, "highest_NQR_line_MHz": 6.83}, "Ni1": {"Vzz_1e21_V_per_m2": 0.64, "asymmetry": 0.32, "isotope": "61Ni", "quadrupole_coupling_size_MHz": 2.49, "highest_NQR_line_MHz": 1.27}, "Ni2": {"Vzz_1e21_V_per_m2": -1.93, "asymmetry": 0.09, "isotope": "61Ni", "quadrupole_coupling_size_MHz": 7.58, "highest_NQR_line_MHz": 3.8}, "Ni3": {"Vzz_1e21_V_per_m2": 1.43, "asymmetry": 0.95, "isotope": "61Ni", "quadrupole_coupling_size_MHz": 5.62, "highest_NQR_line_MHz": 3.21}, "Ir": {"Vzz_1e21_V_per_m2": -1.93, "asymmetry": 0.0, "Vzz_axis": "along c", "isotope": "191Ir", "quadrupole_coupling_size_MHz": 38.1, "highest_NQR_line_MHz": 19.0}}}, "ground_state": {"method": "r²SCAN", "program": "our DFT code", "energy_above_hull_meV_per_atom": 21, "magnetic_order": "ferromagnetic"}, "notes_on_the_results": {"notes": ["At Ir, a coarser mesh of k-points changes the gradient by 21%.", "By Löwdin's projections in our DFT code, Ir's d orbitals hold 8.14 electrons, and dxy + dx²−y² − (dxz + dyz)/2 − dz² is +0.03, with z along the axis of Vzz. These counts move charge from anions to cations, so they compare only between sites with like neighbours, and to about 0.03 electron. A positive imbalance makes Vzz more positive, but uneven p orbitals, which aren't counted, often outweigh it.", "The gradient at Ir is less sure than the known error says.", "The gradient at Ni1, Ni2 and Ni3 is less sure than the known error says. In our repeats of gradients over 0.3 × 10²¹ V/m² that passed our other checks, our DFT code's and VASP's sizes differed by over a quarter at 17 of 48 sites of Ni, against 4% of the sites of most other elements.", "At Co1, Co2, Ni1, Ni2 and Ni3, a coarser mesh of k-points may change the gradient by up to a quarter, or by 0.04 × 10²¹ V/m² where it is small.", "Where the asymmetry is near 1, Vzz's sign and axis say little."]}, "run_times": {"this_property": ["Our DFT code, r²SCAN single point with electric field gradients (12 atoms, 1,500 k-points, spin-polarised): 1.8 min on 16 vCPUs (Intel Xeon).", "Our DFT code, r²SCAN single point with electric field gradients on a coarser k-mesh as a check (12 atoms, 750 k-points, spin-polarised): 94 s on 16 vCPUs (Intel Xeon).", "Our DFT code, r²SCAN single point (12 atoms, 750 k-points, spin-polarised): 93 s on 16 vCPUs (Intel Xeon).", "Together these used 79 vCPU-minutes."]}}